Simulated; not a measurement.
{"fragment": "SiI2OCH(CH3)2", "formula": "SiC3H7OI2", "face": "C54-TiSi₂(131)", "about": "Part of a network of reactions for the thermal atomic layer deposition of TiSi2 on itself. The slab was cut from the crystal at rev-vdW-DF2's lattice (a = 4.805, b = 8.267, c = 8.541 Å), and is 7.5 Å thick, with its lowest 50% of atoms held and Si and Ti outermost. In rev-vdW-DF2 its surface energy is 10% above that of the lowest face that was tried, (111), at chemical potentials midway between those of the film's equilibria with its two neighbouring solids. In rev-vdW-DF2's tests of this slab with Cl, CO and an adatom, a finer k-mesh than the energies' moved an energy of adsorption by up to 0.01 eV (0.8%), a wider cell (where the site was the same) by 0.008 eV (0.5%), and more held layers by 0.01 eV (0.7%), where the percentages are of those energies' mean size. By rev-vdW-DF2's static energies this ending would take up more Si even at the film's Si-poor limit, so a lone fragment here binds to a face that would probably be partly covered. The film is taken to be this form of the crystal, though it may grow in another, or be amorphous.", "method": "Plane-wave PAW DFT. rev-vdW-DF2 made the structures and vibrations, from starts that learned potentials proposed, and r²SCAN+rVV10, optB88-vdW and RPBE are single points on those structures. optB88-vdW is close kin to rev-vdW-DF2, so their agreement shows little, and RPBE has no dispersion, so it binds large fragments too weakly. A star marks what is adsorbed. Each fragment is alone in its cell on a clean face, where a film that grows is crowded and rough. Energies are electronic, with no zero-point energy unless they say so. The slab is Ti24Si48, with its lowest 36 atoms held, in a cell of 1.11 nm² by 25 Å, with a dipole correction. Its k-mesh is 2×2 shifted for structures and 3×3 shifted for energies, which are extrapolated from a Gaussian smearing of 0.2 eV. Each energy had a search for lower electronic states. rev-vdW-DF2's also tested for a magnet, and the other methods have spin only where it found one. Free molecules and solids were relaxed in rev-vdW-DF2 too, in cells and meshes of their own, and each method has one cutoff for them and the slab. Atoms count as bonded within 1.22 times the sum of their covalent radii plus 0.1 Å, and hollows of different stacking aren't told apart. Wavenumbers are with the slab held still, so by the reduced mass the stretch of a bond to one of its atoms is too low, by up to about half where that atom is much the lighter.", "search": "The learned potential PET-MAD relaxed 112 starts, which were made by docking it at random sites. It then tried 96 changes to the lowest. Another learned potential relaxed 144 more starts. DFT relaxed 5 of the proposed structures.", "known_errors": ["Against 9 binding energies of H, O and small molecules on Ru, Rh and Ir, derived from measurements, the mean absolute error was 0.33 eV (29% of the mean size) in rev-vdW-DF2, 0.49 (43%) in r²SCAN+rVV10, 0.33 (29%) in optB88-vdW and 0.29 (25%) in RPBE. In rev-vdW-DF2, all of them were too strong. RPBE's error is mostly that of NH₃ and two alkanes, which it binds too weakly or not at all. In rev-vdW-DF2, 7 differences between them of over 0.2 eV (0.61 on average) were 25% off, and 100% had the right sign. So rev-vdW-DF2 missed our pass mark (0.2 eV and 25%, with differences under 50% off and 85% right in sign). Trends between faces are barely tested. No measured case had a halogen, a precursor or a large ligand, or was on Mo or a compound.", "A random 75 early fragments were searched again, about three times as hard and from another seed. In rev-vdW-DF2 that found a state over 0.1 eV lower (3% of a mean formation energy) in 6 of them, by at most 0.8 eV. The larger ones among them had had about 50 to 65 starts on PET-MAD, where later ones have 112."], "first_starts_that_became_something_else_on_PET-MAD": {"SiIOCH(CH3)2* + I*": 42, "SiOCH(CH3)2* + 2 I*": 34, "CH3CH(CH3)O* + 2 I* + Si*": 1}, "formation_energy_eV": {"reaction": "3 CH4(g) + H2O(g) + SiH4(g) + 2 HI(g) → SiI2OCH(CH3)2* + 6.5 H2(g)", "rev-vdW-DF2": -2.9, "r²SCAN+rVV10": -2.7, "optB88-vdW": -3.07, "RPBE": -0.43, "range": "2.64 eV, 116% of their mean size (0.37 eV without RPBE)", "signs": "agree"}, "in_rev-vdW-DF2": {"bonded": "O to 1 Ti; Si to 2 Ti; I to 1 Ti", "bonds_to_the_slab_Å": {"O11–Ti(s)": [2.11], "Si12–Ti(s)": [2.56, 2.88], "I13–Ti(s)": [2.81]}, "own_bonds_Å": {"C1–C5": 1.51, "C5–C7": 1.51, "C5–O11": 1.5, "O11–Si12": 1.75, "Si12–I13": 2.88, "Si12–I14": 2.54}, "bader_charge_e": -0.72, "bader_charges_e": {"C1": 0.01, "C5": 0.39, "C7": 0.02, "O11": -1.33, "Si12": 0.99, "I13": -0.45, "I14": -0.45}, "work_function_eV": {"clean": 4.38, "with_it": 4.32}, "d_band_centre_of_the_bonded_atoms_when_clean_eV": 1.04, "largest_move_of_a_slab_atom_Å": 0.12, "wavenumbers_cm-1": "24 34 42 55 62 69 89 106 124 138 158 207 230 234 293 340 345 427 505 561 772 878 904 915 1066 1128 1150 1304 1321 1355 1372 1417 1423 1439 1447 2928 2932 2956 2998 3014 3024 3048", "poses_and_their_eV_above_it_on_the_structures_mesh": [["O to 1 Ti; Si to 2 Ti; I to 1 Ti", 0.0], ["O to 1 Ti; Si to 1 Si and 1 Ti; I to 1 Ti", 0.24], ["O to 1 Ti; Si to 1 Si and 1 Ti; I to 1 Ti", 0.35]], "structure_Å": "C1 0.00 0.00 3.08; H2 -0.42 0.69 3.82; H3 1.08 -0.12 3.28; H4 -0.12 0.47 2.09; C5 -0.71 -1.34 3.17; H6 -1.78 -1.23 2.91; C7 -0.55 -1.96 4.54; H8 0.51 -2.06 4.82; H9 -1.03 -1.28 5.27; H10 -1.03 -2.94 4.63; O11 -0.15 -2.20 2.08; Si12 0.00 -3.92 1.80; I13 -2.72 -4.38 2.61; I14 1.29 -4.96 3.73; Ti(s) -0.13 -1.64 0.05; Ti(s) 0.77 -4.58 -0.55; Ti(s) -3.75 -4.86 0.03"}, "doubts": ["Some of these results are doubtful; see the notes after them."], "notes_on_the_results": {"doubts": ["In DFT 2 of its 5 starts didn't stay whole, and the lowest of those became SiIOCH(CH3)2* + I*, so this minimum may be a high and short-lived one, whose energy is no guide to how strongly the face binds it."]}, "run_times": ["a search for a fragment's poses with the learned potential PET-MAD (86 atoms): 1,546 s on 16 vCPUs (Intel Xeon).", "relaxations with a learned potential, and not DFT (86 atoms): 28 s on one shared H100.", "rev-vdW-DF2 relaxation of a slab, 6 runs (72 to 86 atoms): 31 to 218 s each on 16 vCPUs (AMD EPYC, Intel Xeon).", "rev-vdW-DF2 single point on a slab, with a search for lower electronic states, 3 runs (72 to 86 atoms): 14 to 617 s each on 16 vCPUs (AMD EPYC, Intel Xeon).", "r²SCAN+rVV10 single point on a slab, with a search for lower electronic states, 2 runs (72 to 86 atoms): 104 to 120 s each on 16 vCPUs (AMD EPYC).", "optB88-vdW single point on a slab, with a search for lower electronic states, 2 runs (72 to 86 atoms): 31 to 73 s each on 16 vCPUs (AMD EPYC, Intel Xeon).", "RPBE single point on a slab, with a search for lower electronic states, 2 runs (72 to 86 atoms): 36 to 40 s each on 16 vCPUs (AMD EPYC, Intel Xeon).", "rev-vdW-DF2 force constants of an adsorbate by finite differences in the DFT code, 3 runs (86 atoms): 240 to 1,356 s each on 16 vCPUs (AMD EPYC, Intel Xeon)."]}